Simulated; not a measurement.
{"formula": "Cs2Ni2US4", "space_group": "C2/m", "property": "electric field gradients and quadrupole couplings", "method": {"name": "r²SCAN", "program": "our DFT code", "known_error": "These runs use our DFT code's usual PAW data, as the ground state did."}, "notes": ["The gradients are for atoms at rest. Vzz is the tensor's principal value of largest size. A coupling is the size of eQVzz/h, for the isotope's tabulated quadrupole moment Q (Stone, IAEA, INDC(NDS)-0833, 2021). A site's number counts its element's sites in the structure's order.", "Spin–orbit coupling is left out, which can move the gradients at and beside U. In our tests it moved some heavy elements' by next to nothing, and Bi's in Bi₂Se₃ by over half.", "The gradients are those of the magnetic state, whose order, uneven filling of the orbitals or slight distortion can give a site a gradient or an asymmetry that the structure's symmetry forbids. Where it makes a site's atoms differ, the largest is given. An NQR line leaves out the hyperfine field of that order, which would split it.", "The remaining notes are on the crystal's structure and ground state.", "A partly filled 5f shell has several states in r²SCAN, and a calculation can end in one that is up to 0.1 eV per atom above the lowest, with another gap and another ranking of the magnetic orders. In our tests, r²SCAN's volumes for metals with moments on uranium ran from 4% too small to 7% too large.", "DFT can miss strong correlation in the 5f bands of uranium, so the real states at the Fermi level may be quite different.", "r²SCAN can give a metal moments that are too large, or that the real one lacks, and can choose the wrong order."], "caution": "Some of these results are doubtful; see the notes after them.", "structure": {"cell": {"a": 14.422, "b": 3.956, "c": 8.129, "beta": 108.41}, "sites": [["Cs", "4i", 0.1405, 0, 0.5598], ["Ni", "4i", 0.3167, 0, 0.0129], ["U", "2a", 0, 0, 0], ["S", "4i", 0.1957, 0, 0.1393], ["S", "4i", 0.4725, 0, 0.2118]], "relaxed_in": "r²SCAN", "starting_structure": "a calculated one from the Alexandria database"}, "values": {"sites": {"Cs": {"Vzz_1e21_V_per_m2": -11.8, "asymmetry": 0.02, "isotope": "133Cs", "quadrupole_coupling_size_MHz": 0.975, "highest_NQR_line_MHz": 0.209}, "Ni": {"Vzz_1e21_V_per_m2": -2.88, "asymmetry": 0.48, "isotope": "61Ni", "quadrupole_coupling_size_MHz": 11.3, "highest_NQR_line_MHz": 5.86}, "U": {"Vzz_1e21_V_per_m2": null}, "S1": {"Vzz_1e21_V_per_m2": -4.81, "asymmetry": 0.41, "Vzz_axis": "at 71° to its shortest bond (to Ni)", "isotope": "33S", "quadrupole_coupling_size_MHz": 8.07, "highest_NQR_line_MHz": 4.15}, "S2": {"Vzz_1e21_V_per_m2": 4.64, "asymmetry": 0.0, "Vzz_axis": "towards a neighbouring Ni", "isotope": "33S", "quadrupole_coupling_size_MHz": 7.78, "highest_NQR_line_MHz": 3.89}}}, "ground_state": {"method": "r²SCAN", "program": "our DFT code", "energy_above_hull_meV_per_atom": 34, "magnetic_order": "ferrimagnetic", "kind_of_order_is_decided_in_this_method": false}, "notes_on_the_results": {"notes": ["In 10²¹ V/m², Vzz comes out as +14.8 (asymmetry 0.23) at U. That isn't given as a value, since the f shell may be partly filled, and this calculation can't be relied on for which of its orbitals are filled.", "The gradient at Ni is less sure than the known error says. In our repeats of gradients over 0.3 × 10²¹ V/m² that passed our other checks, our DFT code's and VASP's sizes differed by over a quarter at 17 of 48 sites of Ni, against 4% of the sites of most other elements.", "At Cs and Ni, a coarser mesh of k-points may change the gradient by up to a quarter, or by 0.04 × 10²¹ V/m² where it is small.", "The remaining notes are on the crystal's structure and ground state.", "The ground state's moments on uranium are the spins alone, without the orbital moments that spin–orbit coupling brings. The real moments on uranium, and their order, may be quite different, and in many such metals they vanish."]}, "run_times": {"this_property": ["Our DFT code, r²SCAN single point with electric field gradients (9 atoms, 1,800 k-points, spin-polarised): 3.7 min on 16 vCPUs (Intel Xeon).", "Our DFT code, r²SCAN single point with electric field gradients on a coarser k-mesh as a check (9 atoms, 864 k-points, spin-polarised): 2.2 min on 16 vCPUs (Intel Xeon).", "Together these used 96 vCPU-minutes."]}}